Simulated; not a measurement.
{"formula": "Ca3In2As4", "space_group": "Pnnm", "property": "spin–orbit splittings at the band edges", "method": {"name": "r²SCAN with spin–orbit coupling", "program": "dft", "known_error": "In our tests on 11 semiconductors with no atom heavier than tellurium, r²SCAN's split-off energies were typically 5% under the measured ones (in Carrier and Wei, arXiv:cond-mat/0403409), while its gaps are usually too narrow, and its spin splittings have had only one test against measurement (Sakano et al., arXiv:1205.3005)."}, "notes": ["The bands, and so the gap, were made self-consistent with spin–orbit coupling, with no atom moved.", "The crystal has an inversion, which with time reversal keeps every level twofold, so no band's spins are split."], "caution": "The crystal's structure or ground state is in some doubt; see the notes after the results.", "values": {"r²SCAN_gap_without_the_coupling_eV": 0.68, "r²SCAN_gap_with_the_coupling_eV": 0.63, "valence_top_at": "Γ", "conduction_bottom_at": "Γ", "valence_split_off_energy_eV": 0.27, "valence_spin_splitting_meV": 0, "valence_spin_splitting_coefficient_α_eV_Å": 0, "conduction_spin_splitting_meV": 0, "conduction_spin_splitting_coefficient_α_eV_Å": 0}, "structure": {"cell": {"a": 6.606, "b": 16.095, "c": 4.314}, "sites": [["Ca", "2a", 0, 0, 0], ["Ca", "4g", 0.2779, 0.1954, 0], ["In", "4g", 0.14, 0.4117, 0], ["As", "4g", 0.2289, 0.827, 0], ["As", "4g", 0.2576, 0.5708, 0]], "relaxed_in": "r²SCAN+rVV10", "starting_structure": "a calculated one from the Materials Project"}, "ground_state": {"method": "r²SCAN+rVV10", "program": "dft", "energy_above_hull_meV_per_atom": 0, "magnetic_order": "none"}, "notes_on_the_results": {"notes": ["Without the coupling, the valence edge at Γ has three levels within 215 meV. With it, the second pair of levels there lies 149 meV lower than the first, and the third 379 meV lower. That fits one threefold level which the crystal field has split, with a split-off energy of 266 meV, though the levels' orbitals weren't examined.", "Without the coupling, the conduction edge isn't a threefold level that lies clear of the other bands, so it gets no split-off energy.", "The remaining notes are on the crystal's structure and ground state.", "Learned potentials relaxed some other structures of this formula and put them higher, and DFT didn't calculate them, so one may still be lower.", "At its size, the gap in r²SCAN+rVV10 is typically 20 to 40% too narrow, by our tests, and can be under half the real one."]}, "run_times": {"this_property": ["r²SCAN single point, 2 runs (18 atoms): 15 s (24 k-points) and 22 s (84 k-points) on 4 vCPUs (AMD EPYC).", "r²SCAN single point with band energies (18 atoms, 48 k-points, bands at 90 k-points): 24 s on 16 vCPUs (AMD EPYC).", "r²SCAN single point with band energies (18 atoms, 48 k-points, bands at 4 k-points): 20 s on 4 vCPUs (AMD EPYC).", "r²SCAN+SOC single point with band energies (18 atoms, 32 k-points, with a search for the band edges over many further k-points): 26 s on 16 vCPUs (AMD EPYC).", "Together these used 17 vCPU-minutes."]}}